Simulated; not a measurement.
{"formula": "NbIr", "space_group": "P4/mmm", "property": "the elastic constants, and the bulk, shear and Young's moduli", "method": {"name": "small strains, starting from the crystal as relaxed in optB88-vdW", "program": "VASP 6.6.1", "run_in": "optB88-vdW", "as_run": ["VASP strained the relaxed crystal, in optB88-vdW."], "in_general": "The cell is strained slightly along each independent direction, its atoms are relaxed, and the elastic constants are read from the stresses, in the ground state's own method and magnetic order. The moduli are Hill's means for a dense polycrystal at 0 K. They say how a perfect crystal gives at first, and nothing of when it yields or breaks. Our DFT code, VASP or ABINIT gives the forces and stresses, and our own scripts fit the constants to them. Outside our DFT code they also relax the atoms, and they correct VASP's stress for its cutoff."}, "notes": ["VASP strained the relaxed crystal, in optB88-vdW."], "structure": {"cell": {"a": 2.874, "c": 3.894}, "sites": [["Nb", "1a", 0, 0, 0], ["Ir", "1d", 0.5, 0.5, 0.5]], "relaxed_in": "optB88-vdW", "starting_structure": "a measured one from the Crystallography Open Database"}, "values": {"bulk_modulus_in_GPa": 261, "shear_modulus_in_GPa": 104, "Young's_modulus_in_GPa": 275}, "notes_on_the_results": {"notes": ["Elastic constants in GPa (atoms relaxed under strains of about 2%, x along a and y in the plane of a and b): C₁₁ = 432, C₁₂ = 142, C₁₃ = 192, C₃₃ = 440, C₄₄ = 128, C₆₆ = 46.8.", "A polycrystal, by Hill's mean: bulk modulus 261 GPa, shear modulus 104 GPa, Young's modulus 275 GPa, Poisson's ratio 0.32."]}, "run_times": {"this_calculation": ["The learned potential PET-OMat, finite-difference Hessian to precondition DFT's relaxation, 4 runs (2 atoms): 1 to 2 s each on 4 vCPUs (Intel Xeon), summing to 5 s.", "VASP, optB88-vdW relaxation in a fixed cell for the elastic constants, 4 runs (2 atoms, 16,464 k-points, 1 step): 4.0 to 19 min each on 16 vCPUs, summing to 46 min.", "Together these used 12 vCPU-hours."]}}